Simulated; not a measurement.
{"formula": "CaBe2As2", "space_group": "P-3m1", "property": "Seebeck coefficient against doping and temperature", "of": {"carriers": "electrons"}, "method": {"name": "Boltzmann equation at a constant relaxation time, on r²SCAN's bands with spin–orbit coupling", "program": "The DFT code and BoltzTraP2 26.3.1", "known_error": "In our tests on 18 doped crystals with gaps under 1 eV in r²SCAN, it missed 76 measured coefficients by 24 μV/K in the median, and nine in ten by under 100."}, "notes": ["BoltzTraP2 interpolated the bands from 689 k-points that symmetry leaves distinct, and misses further points near the edges by about 1 meV.", "Each mass is that of one parabolic band with as many electrons and the same conductivity or Seebeck coefficient. Those are of the electrons alone, and count the undoped crystal's own among them.", "While one sign of carrier conducts, the coefficient depends on how the relaxation time changes with energy, and not on its length. The second set of values has scattering in proportion to the density of states, which in doped crystals missed measurements by more, nearly always falling short, and sometimes had the wrong sign.", "The highest power factor is sought among the dopings of 10¹⁷ to 10²¹ per cm³ that give the coefficient the carriers' own sign, and leave the Fermi level within 0.5 eV of the gap.", "Doping only moves the Fermi level in the static crystal's bands, which is crude at 10²¹ per cm³. Phonon drag and polarons are left out, and whether the crystal can be so doped or so heated isn't calculated."], "caution": "Some of these results are doubtful; see the notes after them.", "values": {"net_doping_per_cm3": [1e+18, 1e+19, 1e+20, 1e+21], "seebeck_coefficient_microvolt_per_K": {"300 K": [-604, -406, -213, -55], "600 K": [-677, -480, -283, -99], "900 K": [-498, -516, -322, -131]}, "seebeck_coefficient_with_scattering_by_density_of_states_microvolt_per_K": {"300 K": [-564, -368, -182, -50], "600 K": [-646, -455, -260, -90], "900 K": [162, -466, -303, -119]}, "seebeck_coefficient_by_axis_microvolt_per_K": {"a": {"300 K": [-603, -405, -212, -55], "600 K": [-677, -479, -282, -99], "900 K": [-534, -516, -321, -130]}, "c": {"300 K": [-626, -428, -231, -48], "600 K": [-680, -485, -287, -98], "900 K": [124, -498, -326, -139]}}, "conductivity_over_relaxation_time_1e18_per_ohm_m_s": {"300 K": [0.066, 0.66, 6.6, 60], "600 K": [0.063, 0.63, 6.3, 59], "900 K": [0.083, 0.61, 6.0, 57]}, "conductivity_over_relaxation_time_by_axis_1e18_per_ohm_m_s": {"a": {"300 K": [0.097, 0.97, 9.6, 88], "600 K": [0.092, 0.92, 9.1, 86], "900 K": [0.12, 0.89, 8.8, 83]}, "c": {"300 K": [0.0046, 0.046, 0.49, 4.8], "600 K": [0.0049, 0.049, 0.49, 4.6], "900 K": [0.014, 0.049, 0.48, 4.6]}}, "undoped_seebeck_coefficient_microvolt_per_K": {"600 K": -1, "900 K": -34}, "undoped_seebeck_coefficient_with_scattering_by_density_of_states_microvolt_per_K": {"600 K": 653, "900 K": 417}, "undoped_seebeck_coefficient_by_axis_microvolt_per_K": {"a": {"600 K": -99, "900 K": -112}, "c": {"600 K": 670, "900 K": 489}}, "undoped_conductivity_over_relaxation_time_1e18_per_ohm_m_s": {"600 K": 0.002, "900 K": 0.059}, "undoped_conductivity_over_relaxation_time_by_axis_1e18_per_ohm_m_s": {"a": {"600 K": 0.0026, "900 K": 0.077}, "c": {"600 K": 0.00075, "900 K": 0.023}}, "undoped_carriers_of_each_sign_per_cm3": {"600 K": 1.4e+16, "900 K": 4.5e+17}, "fermi_level_above_the_conduction_band_bottom_eV": {"300 K": [-0.12, -0.06, 0.01, 0.15], "600 K": [-0.29, -0.17, -0.04, 0.14], "900 K": [-0.46, -0.3, -0.11, 0.13]}, "conductivity_mass_in_electron_masses": {"300 K": [0.42, 0.42, 0.43, 0.47], "600 K": [0.45, 0.45, 0.45, 0.48], "900 K": [0.47, 0.47, 0.47, 0.49]}, "seebeck_mass_in_electron_masses": {"300 K": [2.4, 2.3, 2.3, 1.9], "600 K": [2.1, 2.1, 2.1, 1.8], "900 K": [1.9, 1.9, 1.9, 1.7]}, "highest_power_factor_over_relaxation_time_1e10_W_per_m_K2_s": {"300 K": 32, "600 K": 69, "900 K": 100}, "doping_at_that_power_factor_per_cm3": {"300 K": 2e+20, "600 K": 4e+20, "900 K": 6e+20}, "seebeck_coefficient_at_that_power_factor_microvolt_per_K": {"300 K": -152, "600 K": -162, "900 K": -167}, "gap_of_these_bands_eV": 0.87}, "structure": {"cell": {"a": 3.873, "c": 6.788}, "sites": [["Ca", "1a", 0, 0, 0], ["Be", "2d", "1/3", "2/3", 0.3766], ["As", "2d", "1/3", "2/3", 0.7193]], "relaxed_in": "r²SCAN", "starting_structure": "a calculated one from the Materials Project"}, "ground_state": {"method": "r²SCAN", "program": "dft", "energy_above_hull_meV_per_atom": 0, "magnetic_order": "none"}, "notes_on_the_results": {"notes": ["The undoped crystal's own electrons and holes change the coefficient by 10 μV/K or more up to 10¹⁸ per cm³ at 900 K, and the second set's often at heavier doping and lower temperature too. Those values hang on the gap, and on giving electrons and holes the same relaxation time. r²SCAN usually makes a gap too narrow. HSE06 gives these bands a gap of 1.14 eV.", "The bands have a gap of 0.87 eV, against a gap of 0.97 eV without spin–orbit coupling.", "Within 0.3 eV of their bottom, the conduction bands have minima at M (3 valleys). Valleys with a barrier of under 15 meV between them count as one.", "The undoped values hang on the gap, and the coefficient above all on the assumption that electrons and holes have the same relaxation time. At 600 and 900 K the two sets disagree even in its sign, so the bands alone don't settle it. At 600 K they hold only for a perfect crystal, since a real one's defects can outnumber so few carriers. At 300 K the gap is too wide for the sums to give them.", "The values without an axis are for grains of all orientations side by side. It can conduct under 5% as well along c as it does at best, so the coefficient there is of little use, and a few carriers of the other sign can set it.", "The remaining notes are on the crystal's structure and ground state.", "At its size, the gap in r²SCAN is typically 20 to 40% too narrow, by our tests, and can be under half the real one."]}, "run_times": {"this_property": ["r²SCAN+SOC single point with band energies, 4 runs (5 atoms, 243 k-points): from 8 s (bands at 54 k-points) to 16 s (bands at 259 k-points) on 16 vCPUs (Intel Xeon), summing to 44 s.", "BoltzTraP2, band interpolation and Boltzmann transport (5 atoms, 5 bands, 689 irreducible k-points): 31 s on 4 vCPUs (AMD EPYC).", "BoltzTraP2, band interpolation and search for valleys (5 atoms, 5 bands, 689 irreducible k-points): 28 s on 4 vCPUs (AMD EPYC).", "Together these used 16 vCPU-minutes."]}}